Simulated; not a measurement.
{"formula": "LaZnSbO", "space_group": "P4/nmm", "property": "point defect", "of": {"defect": "N on O's site"}, "method": {"name": "r²SCAN supercell at one k-point, searched from several starting structures in PBEsol, relaxed in VASP, given its energies by single points in our DFT code, corrected for its size, and set against HSE06's band edges", "program": "VASP 6.6.1 for the supercells' structures, with our DFT code for their energies, our DFT code for the band edges and the permittivity, and pydefect 0.10.1 for the correction", "known_error": "Twenty-four acceptors' levels were 0.26 eV from measured ones on average, and mostly too deep; formation energies were 0.5 eV off for Schottky and Frenkel pairs, nearly all in halides, and a like calculation of neutral oxygen vacancies was 0.8 eV off. All those tests but the oxygen vacancies' had VASP's energies for the supercells, and not our DFT code's. The cells weren't relaxed again in our DFT code, which would usually change the energies only slightly."}, "notes": ["Charges from +1 to −1 were calculated, in a supercell of 48 atoms whose images lie 9.5 Å apart. There, at one mean-value k-point, away from Γ, VASP relaxed nine defect structures with PBEsol, and then, with r²SCAN, the best at each charge that the defect held. A relaxation stops, often at its first step in the second functional, once it is predicted to gain under 4 meV more in the first or 8 meV in the second, and that gain is counted. One that runs out of steps may have up to 50 meV left. The size correction (after Kumagai and Oba) uses a static permittivity of 24 to 26 by axis, from our DFT code's perturbation theory with r²SCAN. That functional gives this crystal a direct gap of only 0.20 eV, so the permittivity is a rough one, from a coarse k-mesh that avoids the points of high symmetry.", "Only the nearest neighbours are listed, so longer bonds may be left out.", "The remaining notes are on the crystal's structure and ground state.", "With spin–orbit coupling a gap in r²SCAN is usually too narrow, so it needn't be nearer the real one than the gap without."], "caution": "Some of these results are doubtful; see the notes after them.", "values": {"host_band_gap_eV": 0.58, "stable_charges": [0, -1], "transition_levels": [{"charges": "0/-1", "above_valence_band_eV": 0.01, "below_conduction_band_eV": 0.57, "kind": "shallow acceptor"}], "formation_energy_with_fermi_level_at_valence_band_top_eV": {"0": 0.48, "-1": 0.49}, "formation_energy_with_fermi_level_in_mid_gap_eV": 0.2, "growth_for_these_energies": {"favours_the_defect": "most", "chemical_potentials_from_elements_at_0_K_eV": {"N": -1.03, "O": -4.67}, "in_equilibrium_with": ["N₂ gas at 1000 K and 1 bar", "solid LaSb from the Materials Project", "solid LaZn₁₃ from the Materials Project", "solid La₂ZnSb₄ from the Materials Project"]}}, "structure": {"origin_choice": 2, "cell": {"a": 4.228, "c": 9.602}, "sites": [["La", "2c", 0.25, 0.25, 0.3796], ["Zn", "2a", 0.75, 0.25, 0], ["Sb", "2c", 0.25, 0.25, 0.8226], ["O", "2b", 0.75, 0.25, 0.5]], "relaxed_in": "r²SCAN", "starting_structure": "a calculated one from the Materials Project"}, "ground_state": {"method": "r²SCAN", "program": "our DFT code", "energy_above_hull_meV_per_atom": 0, "magnetic_order": "none"}, "notes_on_the_results": {"notes": ["Aligned by the mean electrostatic potential, HSE06's valence-band top lies 0.17 eV below r²SCAN's, and its conduction-band bottom 0.23 eV above r²SCAN's, whose gap is 0.19 eV with the supercell's settings. Spin–orbit coupling is left out, and may narrow that gap by up to a few tenths of an eV. Unless it is said below, a deep level stays put while those edges move, so its depth changes by that edge's shift.", "The formation energies and levels are from single points in our DFT code with r²SCAN, at the same k-point, on the structures that VASP relaxed: the perfect cell's and the defect's at charges of +1 and −1. The elements' energies are our DFT code's too, as the chemical potentials are. The structures, the spins, the orbitals that decide which states count and the band masses are VASP's. So are r²SCAN's own gap and band edges above.", "The level (0/−1) is shallow: no deeper state of its hole was found by a search that began in PBEsol, and a hydrogen-like model with a calculated band mass of 0.55 free-electron masses binds it by roughly 0.012 eV.", "At a charge of −1, it has 4 La at 2.34 to 2.37 Å, where O had 4 La at 2.41 Å.", "With the Fermi level at the valence-band top, the formation energy is 4.10 eV at a charge of +1. By these runs that charge is never stable, and in a larger cell the defect may not keep it.", "N₂ and O₂ are taken as no richer than at 1000 K and 1 bar, and all else is at 0 K. With the Fermi level less than 0.09 eV below the conduction-band bottom its energy is below zero, so it would form until it had pushed the Fermi level back.", "The remaining notes are on the crystal's structure and ground state.", "In r²SCAN, a gap as narrow as this crystal's is often half the real one, or less."]}, "run_times": {"this_property": ["Our DFT code, r²SCAN single point (8 atoms, 64 k-points): 8 s on 4 vCPUs (Intel Xeon).", "Our DFT code, HSE06 single point (8 atoms, 147 k-points): 2.0 min on 16 vCPUs (Intel Xeon).", "Our DFT code, HSE06 single point with band energies, 5 runs (8 atoms, 147 k-points): from 2.5 min (bands at 5 k-points) to 4.9 min (bands at 9 k-points) on 16 vCPUs (Intel Xeon), summing to 19 min.", "Our DFT code, r²SCAN single point with band energies (8 atoms, 147 k-points, bands at 4 k-points): 11 s on 4 vCPUs (Intel Xeon).", "Our DFT code, r²SCAN DFPT permittivity and Born charges with their ground state (8 atoms, 75 k-points): 5.6 min on 4 vCPUs (Intel Xeon).", "Our DFT code, r²SCAN DFPT Γ-point phonons with their ground state (8 atoms, 75 k-points): 6.2 min on 16 vCPUs (Intel Xeon).", "pydefect, finite-size charge corrections, 8 runs: 1 to 3 s each on 4 vCPUs (AMD EPYC), summing to 15 s.", "Our DFT code, r²SCAN single point, 3 runs (48 atoms, 1 k-point): from 21 s to 22 s (charged cell) on 4 vCPUs (Intel Xeon), summing to 65 s.", "Its runs, timed or not, include those on the perfect crystal, and any on an element, but not those behind its hull of competing phases."]}}